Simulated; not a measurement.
{"formula": "La4Zn2S", "space_group": "C2/m", "property": "relaxed structure and formation energy", "method": {"name": "r²SCAN", "program": "dft", "known_error": "On alloys and other crystals with few anions or none in our tests, it missed measured formation enthalpies by 0.05 eV per atom and volumes by 1.5% on average. Its competing phases and elements may have used any of our builds. Put on one zero, their energies agreed within 0.13 meV per atom in nine of ten, but about one magnetic run in fifty ended in another state."}, "notes": ["A learned potential took the relaxation's first steps, and DFT finished it. No distortion of lower symmetry was looked for, except any that an order of spins or orbitals brings, so the crystal may be unstable against one.", "The hull is built from a list of measured and predicted phases of these elements, in the same method. Most of those were relaxed by a learned potential and then loosely by DFT, which in a few left the potential's cell as it was.", "The states at the Fermi level are averaged over about 0.1 eV.", "A label such as La1 counts that element's sites, in the structure's order.", "Our list of phases has no other structure of this formula, so none was compared."], "caution": "Some of these results are doubtful; see the notes after them.", "structure": {"cell": {"a": 13.605, "b": 4.163, "c": 9.015, "beta": 125.69}, "sites": [["La", "4i", 0.092, 0, 0.385], ["La", "4i", 0.3287, 0, 0.9179], ["Zn", "4i", 0.3908, 0, 0.3292], ["S", "2a", 0, 0, 0]], "relaxed_in": "r²SCAN", "before_relaxation": {"source": "a calculated one from the Alexandria database", "space_group": "C2/m", "cell": {"a": 13.476, "b": 4.153, "c": 8.955, "beta": 124.79}, "sites": [["La", "4i", 0.0905, 0, 0.3806], ["La", "4i", 0.3297, 0, 0.9164], ["Zn", "4i", 0.3886, 0, 0.3277], ["S", "2a", 0, 0, 0]]}}, "values": {"formation_energy_eV_per_atom": -0.824, "energy_above_hull_meV_per_atom": 69, "cohesive_energy_eV_per_atom": 3.91, "band_gap_eV": 0.0, "states_at_fermi_level_per_eV_per_atom": 0.8, "unenhanced_sommerfeld_coefficient_mJ_per_K2_per_mol_of_atoms": 1.87, "density_g_per_cm3": 5.75, "volume_Å3_per_atom": 29.62, "magnetic_order": "antiferromagnetic", "kind_of_order_is_decided_in_this_method": false, "net_moment_μB_per_formula_unit": 0.0, "dimensions_of_bonding": 3, "is_polar": false, "nearest_neighbours_Å": {"Zn–Zn": 2.76, "La–S": 2.88}, "neighbours": {"La1": "1 S at 2.92 Å, 4 Zn (2 at 3.21 and 2 at 3.24 Å) and 1 La at 3.92 Å", "La2": "2 S at 2.88 Å (93° apart), 3 Zn (2 at 3.23 and 1 at 3.29 Å) and 10 La at 3.85 to 4.16 Å", "Zn": "1 Zn at 2.76 Å and 7 La at 3.21 to 3.29 Å", "S": "6 La (4 at 2.88 and 2 at 2.92 Å) [SLa₆ octahedron]"}, "lowest_mixture_of_other_formulas": [{"formula": "La2Zn", "space_group": "I4/mmm", "share_of_atoms": 0.429, "formation_energy_eV_per_atom": -0.242, "structure_is_by_analogy": true}, {"formula": "LaS", "space_group": "Fm-3m", "share_of_atoms": 0.286, "formation_energy_eV_per_atom": -2.435, "structure_is_from": "the Materials Project"}, {"formula": "LaZn", "space_group": "Pm-3m", "share_of_atoms": 0.286, "formation_energy_eV_per_atom": -0.329, "structure_is_from": "the Materials Project"}], "energy_above_that_mixture_meV_per_atom": 69}, "notes_on_the_results": {"notes": ["The formation energy is relative to double hcp La, hcp Zn and orthorhombic S₈.", "The magnetic order is undecided, since the lowest states are too close to rank with confidence. Only some starts reach its moments, and DFT often gives such a metal moments that the real one lacks, so this one's may not be real."]}, "run_times": {"relaxation_and_ground_state": ["The learned potential PET-MAD, first guess at the structure, which DFT may not use (7 atoms): 19 s on 4 vCPUs (AMD EPYC).", "r²SCAN single point, 2 runs (7 atoms): 11 s (240 k-points, light settings) and 20 s (48 k-points, spin-polarised) on 4 vCPUs (AMD EPYC).", "r²SCAN single point, 22 runs: from 10 s (7 atoms, 450 k-points) to 2.4 min (28 atoms, 72 k-points, spin-polarised, light settings) on 16 vCPUs, summing to 11 min.", "r²SCAN relaxation, 3 runs: from 12 s (7 atoms, 200 k-points, 5 steps) to 1.7 min (14 atoms, 288 k-points, spin-polarised, 3 steps) on 16 vCPUs, summing to 2.4 min.", "r²SCAN single point with band energies (14 atoms, 288 k-points, bands at 168 k-points, spin-polarised): 5.7 min on 16 vCPUs (Intel Xeon).", "Together these used 5.2 vCPU-hours."]}}